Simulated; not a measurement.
{"formula": "C5H4CuO4", "space_group": "P4_12_12", "property": "magnetic ordering temperature, exchange couplings and magnons", "method": {"name": "r²SCAN+rVV10 fit to collinear orders' energies, with a classical Monte Carlo", "program": "The DFT code and UppASD 6.0.2", "known_error": "Our tests had too few crystals with such spins to give its error."}, "notes": ["These values belong to the calculated collinear order, which may well not be the real one, and another order would have others.", "The couplings are from the energies of collinear orders, with the relaxed crystal held. 13 runs were made, in cells of up to 112 atoms. The k-meshes have 8 to 16 points.", "This fit gave KCuF₃ five times its measured temperature, so with spins on Cu its temperatures may be far too high.", "The model leaves out anisotropy, which can hold a collinear order against a small gain.", "The Curie–Weiss temperature is much rougher than an ordering temperature, and can have the wrong sign where couplings compete.", "A coupling's neighbours are the number of such pairs that an atom of its first site has, on average.", "With the same couplings, quantum spins S would have mean-field and Curie–Weiss temperatures (S + 1)/S times as large as these classical ones.", "The remaining notes are on the crystal's structure and ground state.", "r²SCAN binds monovalent Cu in oxides too weakly against divalent Cu and the metal, by about 0.1 eV for each Cu atom in our test against measurement. So it makes Cu₂O unstable against CuO and Cu, though the real one is stable.", "Without a U, the gap in r²SCAN+rVV10 of a compound with moments on an open d shell can be several times too narrow.", "r²SCAN+rVV10 can choose the wrong magnetic order, or give one to a crystal that really has none."], "caution": "Some of these results are doubtful; see the notes after them.", "values": {"neel_temperature_K": null, "mean_field_temperature_K": null, "curie_weiss_temperature_K": -0.15, "model_keeps_the_order": false, "magnon_bandwidth_meV": null, "mean_spins_with_what_they_induce_μB": {"Cu": 1.0}, "chief_couplings": [{"pair": "Cu–Cu", "distance_Å": 4.45, "neighbours": 4, "spins": "half opposed", "J_meV": 0.54}, {"pair": "Cu–Cu", "distance_Å": 7.8, "neighbours": 2, "spins": "opposed", "J_meV": -1.1}]}, "structure": {"cell": {"a": 6.601, "c": 11.886}, "sites": [["Cu", "4a", 0.2294, 0.2294, 0], ["H", "8b", 0.039, 0.6273, 0.7532], ["H", "8b", 0.1534, 0.7387, 0.6262], ["C", "4a", 0.8749, 0.8749, 0], ["C", "8b", 0.0365, 0.8713, 0.0866], ["C", "8b", 0.1654, 0.7052, 0.7151], ["O", "8b", 0.0244, 0.8023, 0.4235], ["O", "8b", 0.0148, 0.7529, 0.1688]], "relaxed_in": "r²SCAN+rVV10", "starting_structure": "a measured one from the Crystallography Open Database"}, "ground_state": {"method": "r²SCAN+rVV10", "program": "dft", "energy_above_hull_meV_per_atom": 207, "magnetic_order": "antiferromagnetic"}, "notes_on_the_results": {"notes": ["They are fitted to E = −Σ J e·e over pairs of unit vectors, so a positive J favours parallel spins. There are 6 couplings, out to 7.8 Å, which take in those of longer bonds. Of the couplings, 4 are too small to tell from none, and taken as none. The fit misses the energies by 0.00 meV per spin, where those energies span 3.3 meV per spin.", "All of one atom's couplings add up to: Cu +2.20 meV. In such a sum each counts as positive where it favours this order. In the model, parallel spins lie 1.1 meV per spin above this order, with the structure held.", "Cooled in UppASD, the model ends in a spiral or canted state, 0.13 meV per spin below this order. That gain is 10.7% of the cooled state's energy. In that state the Cu–Cu pairs at 4.45 Å that are opposed in this order have a mean cosine of +0.18, and the Cu–Cu pairs at 4.45 Å that are parallel in this order have a mean cosine of +0.32.", "In a classical Monte Carlo (UppASD) the cooled state orders at 1.6 K, against 9.5 K in mean field. Since that state isn't the collinear order that was calculated, neither of its temperatures is given as a value. Many other orders have almost the same energy, and the order in which the simulated sample began may only be frozen in, so the Monte Carlo's figure is an upper bound.", "The remaining notes are on the crystal's structure and ground state.", "Its volume ends 6% smaller than in the measured structure from which it began."]}, "run_times": {"this_property": ["r²SCAN+rVV10 single point, 13 runs (spin-polarised): from 14 s (56 atoms, 16 k-points) to 42 s (112 atoms, 12 k-points) on 16 vCPUs, summing to 5.1 min.", "UppASD, classical Heisenberg Monte Carlo temperature scan with the model's ground state (4 spins and 12 couplings per cell, supercells of some thousands of spins): 34 s on 16 vCPUs (AMD EPYC).", "Together these used 91 vCPU-minutes."]}}